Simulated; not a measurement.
{"formula": "C18H32CdN6O8", "space_group": "C2", "property": "Bader charges", "method": {"name": "r²SCAN+rVV10, with Bader's analysis of the density", "program": "our DFT code", "known_error": "In our tests on over 100 crystals, our DFT code's and VASP's mean charges of an element differed by 0.01 e in the median, and by about 0.3 e at most, in perchlorates, where our DFT code's match a calculation with all the electrons."}, "notes": ["Sites are numbered by element in the order of the structure's list, and are given only where an element's atoms differ by 0.05 e or more.", "A Bader charge is not an oxidation state: in a salt it's usually smaller, and in an alloy it also counts how the atoms share the space.", "Our own script averages the atoms' charges, and gives any maximum of the density on a bond between two like atoms of a non-metal or metalloid to those atoms.", "The remaining notes are on the crystal's structure and ground state.", "The gap in r²SCAN+rVV10 is typically 20 to 30% too narrow, by our tests."], "structure": {"cell": {"a": 25.665, "b": 5.437, "c": 8.975, "beta": 107.25}, "sites": [["N", "4c", 0.045, 0, 0.9346], ["N", "4c", 0.1371, 0.5569, 0.5467], ["N", "4c", 0.154, 0.3014, 0.8255], ["H", "4c", 0.012, 0.1436, 0.6432], ["H", "4c", 0.0151, 0.8777, 0.8812], ["H", "4c", 0.0304, 0.8294, 0.6422], ["H", "4c", 0.0703, 0.0578, 0.5866], ["H", "4c", 0.0651, 0.9175, 0.0374], ["H", "4c", 0.0997, 0.854, 0.4088], ["H", "4c", 0.1123, 0.8956, 0.8612], ["H", "4c", 0.1278, 0.3761, 0.5488], ["H", "4c", 0.1485, 0.8117, 0.2111], ["H", "4c", 0.1674, 0.145, 0.7849], ["H", "4c", 0.1758, 0.6468, 0.9156], ["H", "4c", 0.1829, 0.5463, 0.307], ["H", "4c", 0.1952, 0.8384, 0.4007], ["H", "4c", 0.2334, 0.1347, 0.1544], ["H", "4c", 0.239, 0.9252, 0.0092], ["H", "4c", 0.2519, 0.3212, 0.7971], ["Cd", "2a", 0, 0.3339, 0], ["C", "4c", 0.0464, 0.0164, 0.6657], ["C", "4c", 0.0748, 0.5134, 0.2862], ["C", "4c", 0.0804, 0.0358, 0.8362], ["C", "4c", 0.1071, 0.2887, 0.8637], ["C", "4c", 0.1179, 0.6769, 0.3955], ["C", "4c", 0.1643, 0.7208, 0.3239], ["C", "4c", 0.1661, 0.6733, 0.6749], ["C", "4c", 0.1838, 0.5267, 0.8273], ["C", "4c", 0.2448, 0.4735, 0.8679], ["O", "4c", 0.0428, 0.6245, 0.1697], ["O", "4c", 0.0747, 0.2885, 0.3106], ["O", "4c", 0.0864, 0.4652, 0.9113], ["O", "4c", 0.1802, 0.8916, 0.6753]], "relaxed_in": "r²SCAN+rVV10", "starting_structure": "a measured one from the Crystallography Open Database"}, "values": {"mean_charges_e": {"N": -1.27, "H": 0.14, "Cd": 1.32, "C": 0.65, "O": -1.26}, "charges_of_unlike_sites_e": {"N1": -1.15, "N2": -1.31, "N3": -1.34, "H1": 0.06, "H2": 0.45, "H3": 0.03, "H4": 0.03, "H5": 0.43, "H6": 0.09, "H7": 0.03, "H8": 0.47, "H9": 0.02, "H10": 0.5, "H11": 0.06, "H12": 0.02, "H13": 0.04, "H14": 0.04, "H15": 0.03, "H16": 0.03, "C1": -0.03, "C2": 1.74, "C3": 0.38, "C4": 1.51, "C5": 0.37, "C6": -0.01, "C7": 1.54, "C8": 0.41, "C9": -0.02}, "mean_basin_volumes_Å3": {"N": 13.0, "H": 5.7, "Cd": 15.7, "C": 7.2, "O": 17.5}}, "ground_state": {"method": "r²SCAN+rVV10", "program": "our DFT code", "energy_above_hull_meV_per_atom": 110, "magnetic_order": "none"}, "notes_on_the_results": {"notes": ["The basins leave out 8% of the cell, where the density is under 0.001 electrons per bohr³."]}, "run_times": {"this_property": ["Our DFT code, r²SCAN+rVV10 single point with Bader charges (65 atoms, 80 k-points): 42 s on 16 vCPUs (AMD EPYC)."]}}